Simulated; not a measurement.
{"formula": "CaFe5As3", "space_group": "P2_1/m", "property": "optical response and colour of a metal", "method": {"name": "r²SCAN", "program": "dft", "known_error": "In our tests on 21 metals, its reflectance near 633 nm missed the measured one by 4 percentage points in the median, but by 19 to 28 in copper, TiN and AuAl₂, and in an earlier test by 38 in VN."}, "notes": ["The spectrum is that of independent particles, without local fields or spin–orbit coupling. The free electrons' damping isn't calculated, but taken as 0.1 eV. The transitions between bands are smeared by 0.1 eV, and their lifetimes, which would smooth peaks and dips, are left out.", "A reflectance is a flat surface's at normal incidence, and the colour is that of its mirror reflection in daylight. They and ε are means over polarisations. The film is free-standing and has that mean ε, and the sunlight is AM1.5G. The sphere is far smaller than the wavelength, and a value for a range is a mean over photon energy.", "These are the figures of the magnetic order that is given, and can change much with that order. The plasma energy and colour can be far off if the moments are false.", "The lowest plasmon is taken as the first energy at which ε₁ rises through zero with an ε₂ under 2, or under 5 if that zero is sharp. The strongest peak of energy loss can lie far higher. Over 8 eV ε₁ often grazes zero, so the plasmon can be many eV wide, and another zero could have counted. Its energy hasn't been tested against measurement.", "The remaining notes are on the crystal's structure and ground state.", "r²SCAN puts the magnetic metals Cr, Fe and Co too low in energy beside many of their compounds, so one that has been made can seem unstable, most of all where that element is among its competing phases.", "r²SCAN can give a metal moments that are too large, or that the real one lacks, and can choose the wrong order."], "structure": {"cell": {"a": 7.256, "b": 3.757, "c": 10.166, "beta": 100.2}, "sites": [["Ca", "2e", 0.1909, 0.25, 0.2745], ["Fe", "2e", 0.1015, 0.25, 0.5979], ["Fe", "2e", 0.3805, 0.25, 0.0063], ["Fe", "2e", 0.4499, 0.25, 0.5912], ["Fe", "2e", 0.6876, 0.25, 0.2468], ["Fe", "2e", 0.8709, 0.25, 0.9958], ["As", "2e", 0.1007, 0.25, 0.8397], ["As", "2e", 0.568, 0.25, 0.832], ["As", "2e", 0.7542, 0.25, 0.5041]], "relaxed_in": "r²SCAN", "starting_structure": "a measured one from the Crystallography Open Database"}, "values": {"unscreened_plasma_energy_of_free_electrons_eV": 2.15, "least_unscreened_plasma_energy_over_polarisations_eV": 1.68, "polarisation_of_plasmon_and_onset": "in the direction in which the crystal conducts best", "lowest_plasmon_eV": 18.64, "interband_onset_eV": null, "reflectance_percent": {"450 nm": 44, "550 nm": 47, "633 nm": 49, "650 nm": 50}, "permittivity_at_633_nm": {"ε1": 3.1, "ε2": 18}, "interband_ε2": {"0.5 eV": 32, "0.75 eV": 31, "1 eV": 26, "1.25 eV": 24, "1.5 eV": 22, "2 eV": 17, "3 eV": 10, "5 eV": 8.1}, "colour_CIELAB": {"L*": 74, "a*": 0, "b*": 3, "C*": 3}, "sunlight_absorbed_by_an_opaque_piece_percent": 50, "daylight_through_a_10_nm_film_percent": 28, "width_of_hyperbolic_range_eV": 0.0, "absorption_of_a_small_sphere_in_water_um2_per_um3": {"400 to 700 nm": 17, "700 to 1350 nm": 5.3}, "mean_interband_ε2_from_800_to_2500_nm": 26}, "ground_state": {"method": "r²SCAN", "program": "dft", "energy_above_hull_meV_per_atom": 41, "magnetic_order": "ferrimagnetic"}, "notes_on_the_results": {"notes": ["The free electrons' plasma energy is 2.15 eV (2.5 along b, 2.2 along a and 1.7 perpendicular to the ab plane). The plasmon is given for light polarised in the direction in which the crystal conducts best. That polarisation's ε₁ first rises through zero at 0.52 eV, but with an ε₂ of 36 that is too damped to count as a plasmon. The lowest zero that is sharp, or has little loss, is the plasmon at 18.64 eV.", "For light polarised in the direction in which the crystal conducts best, the ε₂ of the transitions between bands is already over 1 at 0.3 eV, the lowest energy that is looked at, so no onset is given. A clear window, in which it stays under 1 just above the plasmon, is looked for only where the plasmon lies under 5 eV.", "The absorption of a small sphere of it in water has no strong, clear peak between 0.5 and 5 eV, but rises to 45 μm² per μm³ by 5 eV. The sphere's plasmon needs ε₁ near −3.5 and a small ε₂.", "From 6.01 eV to 7.29 eV, ε₁ is negative for one polarisation and positive for another, and that is the widest of several such stretches. But to count as hyperbolic it has to be larger in size than ε₂ in both, and no such range is 0.05 eV wide. Within that stretch it comes nearest at 6.84 eV, where ε is −0.57 + 6.9i at 3° from c and 1.0 + 7.2i along b."]}, "run_times": {"this_property": ["r²SCAN single point with independent-particle optics (18 atoms, 336 k-points, 143 empty bands, spin-polarised): 5.3 h on 16 vCPUs (AMD EPYC)."]}}